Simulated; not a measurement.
{"formula": "Na3Cr3SiSe8", "space_group": "R-3m", "property": "band gap", "method": {"name": "HSE06, without phonons or spin–orbit coupling", "program": "dft", "known_error": "In our tests on 44 magnetic insulators of 3d metals, HSE06 missed the measured gap, mostly an edge of absorption, by 0.7 eV on average, and was usually too wide."}, "notes": ["Whether the gap is direct is judged in the zone of the magnetic cell, which is twice as large as the crystal's primitive cell and folds its bands.", "HSE06 can open a false gap in a magnetic chalcogenide, pnictide or intermetallic compound of V, Cr, Fe, Co or Ni that is really a metal, or make a real gap far too wide: in one of our tests three times the measured one.", "The remaining notes are on the crystal's structure and ground state.", "r²SCAN can choose the wrong magnetic order, or give one to a crystal that really has none."], "caution": "The crystal's structure or ground state is in some doubt; see the notes after the results.", "values": {"band_gap_eV": 1.27, "gap_type": "direct", "least_direct_gap_eV": 1.27}, "structure": {"cell": {"a": 7.36, "c": 20.841}, "sites": [["Na", "9d", 0.5, 0, 0.5], ["Cr", "9e", 0.5, 0, 0], ["Si", "3a", 0, 0, 0], ["Se", "6c", 0, 0, 0.2659], ["Se", "18h", 0.1628, 0.8372, 0.0659]], "relaxed_in": "r²SCAN", "starting_structure": "a calculated one from the Alexandria database"}, "ground_state": {"method": "r²SCAN", "program": "dft", "energy_above_hull_meV_per_atom": 19, "band_gap_eV": 0.92, "magnetic_order": "antiferromagnetic"}, "notes_on_the_results": {"notes": ["The remaining notes are on the crystal's structure and ground state.", "In its magnetic order, a distortion strains the crystal by up to 0.2% and shifts atoms by up to 0.02 Å, which is averaged out in the structure that is given."]}, "run_times": {"this_property": ["HSE06 single point with band energies (30 atoms, 12 k-points, bands at 6 k-points, spin-polarised): 3.8 min on 32 vCPUs (Intel Xeon).", "PBEsol+U single point (30 atoms, 6 k-points, spin-polarised): 30 s on 4 vCPUs (Intel Xeon).", "HSE06 single point (30 atoms, 12 k-points, spin-polarised): 66 s on 32 vCPUs (Intel Xeon).", "Together these used 2.6 vCPU-hours."]}}